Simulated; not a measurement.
{"material": "amorphous Zr₀.₆Ti₀.₄O₂ on 4H-SiC", "family": "amorphous insulators on GaN and silicon carbide", "design": {"channel": "4H-SiC", "host": "Zr", "guest": "Ti", "share": 0.4, "nitrogen": 0}, "what": "one cell of amorphous Zr₀.₆Ti₀.₄O₂", "formula": "Ti14Zr21O70", "method": "Quenched from the melt with the learned potential PET-MAD, which also gave the vibrations, and relaxed with its cell in r²SCAN (our DFT code). The gap with vibrations is from one snapshot, so its difference from the gap at rest is noisy. A gap is at Γ. It passes over one filled level for every 20 anions, and up to as many empty ones that are spread over fewer than ten atoms. The optical permittivity is from r²SCAN in VASP.", "check_against_measurements": {"summary": "Barriers for holes were compared with 18 photoemission values from three groups, mostly of simple oxides on GaN. A change of insulator within one group's values was 0.63 eV off, against 1.03 eV for predicting no change, but among the metal oxides alone it was hardly better than predicting no change. Barriers for electrons failed the same check (1.6 eV off, no better than no change), and oxynitrides, the interface's own dipole and the other properties are unchecked.", "properties": {"barrier for holes": {"bar": "missed, with an error in a change of 0.63 eV, where 0.5 was allowed and predicting no change gives 1.03", "least_change_taken_as_resolved": "0.65 eV"}}, "failed": {"barrier for electrons": "an error in a change of 1.63 eV, against a bar of 0.50 and 1.60 for predicting no change"}}, "known_limit": "Against 12 measured cases on GaN and SiC, ten of this method's conduction edges were within about 0.8 eV, as often high as low. MgO's was about 3 eV too low, and that of an oxide of Al and Ti 1.5 eV too high. So a change in the barrier for electrons between insulators was no better than predicting none.", "caveats": ["By our own rule, a cell is partly crystallised if its cations' strongest Bragg peak is over half a perfect crystal's. Glassy ones have 0.15 to 0.4 of it, and some lie between.", "The hybrid's gaps of these glasses can miss those of real films by about 2 eV either way. Silica's is 9.9 eV against a measured 8.9 (Afanas'ev and Stesmans, 2000), and MgO's barriers on GaN are 2.3 eV for holes and 0.1 for electrons, against a measured 1.2 and 2.8 (Supardan and colleagues, 2019)."], "quench_ps": 13.8, "partly_crystallised": false, "density_g_cm3": 4.767, "optical_permittivity_zz": 4.795, "gap_ev": {"r2scan": 3.416, "hse06": 4.624, "dielectric_dependent_pbe0": 4.989, "dielectric_dependent_pbe0_with_vibrations": 4.787}, "cations": {"Ti": {"anions_around": 5.786, "median_bond_angstrom": 1.944}, "Zr": {"anions_around": 6.714, "median_bond_angstrom": 2.135}}, "largest_force_left_ev_angstrom": 0.032, "structure_from_learned_potential": {"lattice_angstrom": [[10.909, 0.0, 0.0], [0.0, 10.909, 0.0], [0.0, 0.0, 10.909]], "sites_fractional": [["O", 0.6766, 0.139, 0.3595], ["O", 0.8758, 0.6689, 0.455], ["O", 0.82, 0.9618, 0.381], ["O", 0.394, 0.1773, 0.0795], ["O", 0.3522, 0.0457, 0.7477], ["O", 0.2377, 0.3209, 0.363], ["O", 0.4223, 0.6667, 0.6642], ["Zr", 0.3948, 0.2487, 0.4659], ["Zr", 0.1245, 0.9626, 0.2177], ["O", 0.8761, 0.4639, 0.9778], ["Zr", 0.964, 0.872, 0.4656], ["O", 0.4021, 0.6068, 0.2791], ["O", 0.7489, 0.8099, 0.9095], ["Zr", 0.2569, 0.5137, 0.3995], ["Zr", 0.612, 0.0453, 0.5158], ["O", 0.5479, 0.7724, 0.8221], ["Ti", 0.5507, 0.596, 0.7486], ["O", 0.1855, 0.5974, 0.0152], ["O", 0.0624, 0.33, 0.1228], ["O", 0.5387, 0.2024, 0.8272], ["Ti", 0.7081, 0.4896, 0.0244], ["Ti", 0.851, 0.1326, 0.3853], ["Zr", 0.9164, 0.1105, 0.7035], ["O", 0.1114, 0.4705, 0.7885], ["O", 0.9422, 0.686, 0.0904], ["O", 0.6332, 0.6729, 0.3366], ["Zr", 0.9112, 0.8469, 0.9987], ["O", 0.5581, 0.933, 0.6582], ["O", 0.8677, 0.4843, 0.6118], ["O", 0.5949, 0.912, 0.3743], ["Ti", 0.9697, 0.1681, 0.1049], ["O", 0.821, 0.2881, 0.755], ["O", 0.4256, 0.4471, 0.4553], ["O", 0.314, 0.248, 0.8604], ["Zr", 0.2522, 0.5746, 0.725], ["O", 0.8348, 0.1409, 0.2073], ["Ti", 0.901, 0.4809, 0.4324], ["O", 0.3618, 0.4013, 0.1153], ["O", 0.0627, 0.4445, 0.4436], ["Ti", 0.6948, 0.8932, 0.7648], ["O", 0.2317, 0.7461, 0.7892], ["O", 0.0479, 0.2536, 0.6634], ["O", 0.3616, 0.8376, 0.37], ["Zr", 0.6967, 0.1653, 0.9255], ["Zr", 0.0314, 0.5186, 0.11], ["Ti", 0.3213, 0.5602, 0.124], ["Ti", 0.2494, 0.7732, 0.9867], ["O", 0.334, 0.3225, 0.6397], ["O", 0.5898, 0.4227, 0.7059], ["O", 0.6175, 0.4363, 0.1777], ["Zr", 0.5954, 0.7603, 0.0075], ["O", 0.887, 0.2992, 0.45], ["Zr", 0.678, 0.003, 0.2252], ["Zr", 0.2204, 0.1771, 0.7181], ["O", 0.0299, 0.1536, 0.3133], ["O", 0.0878, 0.8214, 0.9356], ["O", 0.1294, 0.9302, 0.4049], ["O", 0.7467, 0.0551, 0.7787], ["O", 0.9737, 0.9843, 0.1033], ["O", 0.407, 0.6787, 0.0325], ["O", 0.7084, 0.4438, 0.4431], ["O", 0.6235, 0.1447, 0.1081], ["Zr", 0.7179, 0.3282, 0.5951], ["Ti", 0.4446, 0.3376, 0.7689], ["O", 0.9262, 0.9248, 0.8162], ["O", 0.638, 0.3379, 0.9837], ["O", 0.9004, 0.524, 0.2604], ["O", 0.2232, 0.8337, 0.1356], ["O", 0.9799, 0.8113, 0.2894], ["O", 0.587, 0.9958, 0.9317], ["Ti", 0.0766, 0.867, 0.7657], ["Zr", 0.9352, 0.4503, 0.789], ["O", 0.4372, 0.0658, 0.4603], ["O", 0.5308, 0.8657, 0.1565], ["O", 0.4801, 0.2785, 0.2934], ["O", 0.7706, 0.862, 0.1456], ["O", 0.7032, 0.6421, 0.1101], ["O", 0.9724, 0.0645, 0.5274], ["Zr", 0.4193, 0.0797, 0.9199], ["O", 0.1437, 0.115, 0.0851], ["O", 0.6209, 0.5758, 0.9125], ["Zr", 0.0794, 0.2495, 0.4637], ["O", 0.2779, 0.8888, 0.5923], ["Zr", 0.8294, 0.7057, 0.2528], ["O", 0.1023, 0.0336, 0.7444], ["O", 0.9013, 0.6329, 0.7841], ["O", 0.8866, 0.1748, 0.9627], ["O", 0.2664, 0.0784, 0.2817], ["O", 0.2136, 0.5923, 0.5514], ["Zr", 0.3941, 0.8534, 0.7306], ["Ti", 0.5013, 0.7885, 0.3028], ["Zr", 0.5658, 0.4992, 0.3423], ["Ti", 0.8386, 0.6747, 0.6364], ["O", 0.3522, 0.8974, 0.9225], ["Ti", 0.2907, 0.9678, 0.4508], ["O", 0.3975, 0.4914, 0.8191], ["O", 0.2316, 0.147, 0.5269], ["O", 0.5574, 0.2326, 0.5623], ["O", 0.6778, 0.6405, 0.6521], ["O", 0.1751, 0.5448, 0.2341], ["Ti", 0.5269, 0.2861, 0.1358], ["O", 0.7705, 0.1419, 0.5692], ["Zr", 0.2448, 0.234, 0.179], ["O", 0.0193, 0.7894, 0.6275], ["O", 0.7891, 0.8494, 0.6301]]}, "structure_after_r2scan": {"lattice_angstrom": [[11.004, -0.183, 0.289], [-0.183, 10.257, 0.069], [0.289, 0.069, 11.449]], "sites_fractional": [["O", 0.6821, 0.1528, 0.3593], ["O", 0.8831, 0.6717, 0.4772], ["O", 0.8061, 0.9556, 0.3838], ["O", 0.4083, 0.157, 0.0871], ["O", 0.3446, 0.0563, 0.7452], ["O", 0.2434, 0.3308, 0.3674], ["O", 0.4337, 0.6626, 0.663], ["Zr", 0.385, 0.261, 0.481], ["Zr", 0.1139, 0.9617, 0.2242], ["O", 0.8419, 0.4537, 0.9375], ["Zr", 0.9516, 0.8681, 0.4634], ["O", 0.4262, 0.5941, 0.2585], ["O", 0.7453, 0.8174, 0.904], ["Zr", 0.2711, 0.546, 0.3971], ["Zr", 0.5986, 0.0504, 0.5057], ["O", 0.5363, 0.7856, 0.8214], ["Ti", 0.5513, 0.603, 0.7584], ["O", 0.1879, 0.59, 0.0194], ["O", 0.01, 0.3521, 0.1029], ["O", 0.5416, 0.1922, 0.8163], ["Ti", 0.6995, 0.4954, 0.0106], ["Ti", 0.8539, 0.1348, 0.3852], ["Zr", 0.9016, 0.0836, 0.6927], ["O", 0.1339, 0.4127, 0.786], ["O", 0.9355, 0.6878, 0.0803], ["O", 0.6431, 0.6699, 0.3247], ["Zr", 0.9107, 0.8573, 0.9821], ["O", 0.5628, 0.9242, 0.644], ["O", 0.8632, 0.4812, 0.6231], ["O", 0.5747, 0.9159, 0.3708], ["Ti", 0.965, 0.1709, 0.0963], ["O", 0.8042, 0.2704, 0.76], ["O", 0.4283, 0.4642, 0.4525], ["O", 0.3158, 0.2516, 0.8717], ["Zr", 0.265, 0.5525, 0.7215], ["O", 0.8475, 0.1386, 0.2136], ["Ti", 0.8986, 0.4946, 0.4319], ["O", 0.3707, 0.3953, 0.1122], ["O", 0.059, 0.4616, 0.4367], ["Ti", 0.6915, 0.8655, 0.7442], ["O", 0.2326, 0.7327, 0.783], ["O", 0.0194, 0.2579, 0.663], ["O", 0.3509, 0.7752, 0.3877], ["Zr", 0.6948, 0.1607, 0.9178], ["Zr", 0.0393, 0.5345, 0.1313], ["Ti", 0.3286, 0.5605, 0.1212], ["Ti", 0.2364, 0.772, 0.9831], ["O", 0.3482, 0.3428, 0.6584], ["O", 0.5953, 0.4315, 0.7081], ["O", 0.6431, 0.4248, 0.1744], ["Zr", 0.5871, 0.7801, 1.0], ["O", 0.8821, 0.3024, 0.4579], ["Zr", 0.6797, 0.0127, 0.2289], ["Zr", 0.2037, 0.2079, 0.7297], ["O", 0.0313, 0.1537, 0.3287], ["O", 0.0889, 0.8224, 0.9233], ["O", 0.1292, 0.9043, 0.4061], ["O", 0.7399, 0.0335, 0.7854], ["O", 0.9948, 0.9842, 0.0883], ["O", 0.4024, 0.6911, 0.0307], ["O", 0.7097, 0.4509, 0.4484], ["O", 0.6453, 0.152, 0.1103], ["Zr", 0.7182, 0.3279, 0.6002], ["Ti", 0.4504, 0.3379, 0.7842], ["O", 0.9351, 0.9113, 0.806], ["O", 0.6045, 0.3373, 0.9762], ["O", 0.8987, 0.5406, 0.2715], ["O", 0.2084, 0.8382, 0.1262], ["O", 0.9688, 0.8207, 0.2833], ["O", 0.5729, 0.9981, 0.9538], ["Ti", 0.0893, 0.8591, 0.7528], ["Zr", 0.944, 0.4205, 0.7802], ["O", 0.4156, 0.0635, 0.4723], ["O", 0.5352, 0.8614, 0.1661], ["O", 0.4744, 0.2826, 0.2926], ["O", 0.7775, 0.8843, 0.1342], ["O", 0.6968, 0.6536, 0.0974], ["O", 0.9673, 0.0654, 0.5206], ["Zr", 0.4098, 0.0827, 0.919], ["O", 0.1461, 0.1479, 0.1201], ["O", 0.6061, 0.5877, 0.9166], ["Zr", 0.0738, 0.2583, 0.4702], ["O", 0.2669, 0.8825, 0.5952], ["Zr", 0.8165, 0.7175, 0.2292], ["O", 0.1007, 0.0405, 0.7354], ["O", 0.9575, 0.6199, 0.7745], ["O", 0.8759, 0.1536, 0.9663], ["O", 0.2738, 0.0536, 0.2935], ["O", 0.2208, 0.5722, 0.5595], ["Zr", 0.389, 0.8632, 0.7236], ["Ti", 0.5043, 0.7718, 0.3005], ["Zr", 0.5775, 0.474, 0.3377], ["Ti", 0.8731, 0.6736, 0.6522], ["O", 0.3425, 0.8974, 0.9106], ["Ti", 0.2893, 0.9307, 0.4455], ["O", 0.406, 0.5013, 0.8321], ["O", 0.2197, 0.1827, 0.5499], ["O", 0.5542, 0.2439, 0.5482], ["O", 0.7082, 0.6745, 0.7024], ["O", 0.1875, 0.5554, 0.2365], ["Ti", 0.5378, 0.2838, 0.1299], ["O", 0.7563, 0.1324, 0.5733], ["Zr", 0.2793, 0.2235, 0.2063], ["O", 0.0258, 0.7911, 0.6193], ["O", 0.8157, 0.8723, 0.6224]]}, "run_times": ["r²SCAN and HSE06 on the channel's crystal in our DFT code (8 atoms): 8 s on 16 vCPUs (Intel Xeon).", "melt, quench and vibrations of the glass with PET-MAD, 6 runs (105 atoms): 2,204 to 2,506 s each on 4 vCPUs (AMD EPYC).", "r²SCAN relaxation of the glass in our DFT code, 6 runs (105 atoms): 229 to 558 s each on 16 vCPUs (AMD EPYC).", "levels of the glass in our DFT code, once with HSE06 and twice with dielectric-dependent PBE0, 6 runs (105 atoms): 241 to 384 s each on 16 vCPUs (AMD EPYC).", "melt and quench of the insulator on the channel with PET-MAD, 10 runs (270 atoms): 1,006 to 1,803 s each on 16 vCPUs (AMD EPYC, Intel Xeon).", "r²SCAN relaxation of the stack in our DFT code, 10 runs (366 atoms): 230 to 460 s each on 16 vCPUs (AMD EPYC, Intel Xeon)."]}